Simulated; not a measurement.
{"formula": "AuIn5Te8", "space_group": "C2", "property": "band gap", "method": {"name": "HSE06, without phonons or spin–orbit coupling, but for the values that name the coupling", "program": "dft", "known_error": "In our tests on 27 semiconductors to which it gave under 1 eV, HSE06 missed the measured gap by 0.2 eV on average."}, "notes": ["The change that spin–orbit coupling makes to the gap is from HSE06 made self-consistent with it.", "In our tests on 16 gaps under 4 eV, HSE06 with the coupling was 0.2 eV narrower than measured on average, and it can be 1 eV narrower in an ionic crystal.", "The remaining notes are on the crystal's structure and ground state.", "The ground state's two gaps alone don't show whether spin–orbit coupling has inverted the bands."], "structure": {"cell": {"a": 8.832, "b": 12.441, "c": 8.834, "beta": 90.15}, "sites": [["Au", "2a", 0, 0, 0], ["In", "2a", 0, 0.485, 0], ["In", "2b", 0, 0.0086, 0.5], ["In", "2b", 0, 0.4952, 0.5], ["In", "4c", 0.2367, 0.2466, 0.2431], ["Te", "4c", 0.0194, 0.6331, 0.2474], ["Te", "4c", 0.034, 0.1334, 0.7575], ["Te", "4c", 0.2396, 0.8619, 0.0261], ["Te", "4c", 0.2453, 0.8603, 0.4751]], "relaxed_in": "r²SCAN+rVV10", "starting_structure": "a guess, made by putting other elements into another crystal's structure, and relaxing or resizing it with learned potentials"}, "values": {"band_gap_eV": 0.71, "gap_type": "direct", "valence_top_at": "Γ", "conduction_bottom_at": "Γ", "least_direct_gap_eV": 0.71, "band_gap_with_spin_orbit_eV": 0.54, "least_direct_gap_with_spin_orbit_eV": 0.54}, "measured": ["Measured on AuIn5Te8 (alloy, P-42c): band gap 0.77 eV (UV-vis absorption)."], "ground_state": {"method": "r²SCAN+rVV10", "program": "dft", "energy_above_hull_meV_per_atom": 0, "band_gap_eV": 0.37, "band_gap_with_spin_orbit_eV": 0.24, "magnetic_order": "none"}, "run_times": {"this_property": ["HSE06 single point with band energies (14 atoms, 45 k-points, bands at 4 k-points): 47 s on 32 vCPUs (AMD EPYC).", "HSE06 single point with band energies, 2 runs (14 atoms): 17 s (8 k-points, bands at 2 k-points) and 45 s (3×3×3 k-mesh, bands at 4 k-points) on 16 vCPUs (AMD EPYC).", "HSE06+SOC single point (14 atoms, 3×3×3 k-mesh): 2.2 min on 32 vCPUs (AMD EPYC).", "HSE06+SOC single point with band energies (14 atoms, 3×3×3 k-mesh, bands at 5 k-points): 5.0 min on 32 vCPUs (AMD EPYC).", "Together these used 4.6 vCPU-hours."]}}